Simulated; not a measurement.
{"formula": "Ba2Ir4Sn3Sb", "space_group": "P-4m2", "property": "Mössbauer parameters", "of": {"nucleus": "119Sn"}, "method": {"name": "r²SCAN", "program": "dft", "known_error": "In our tests its isomer shifts missed 27 measured ones by 0.12 mm/s on average, and its splittings were typically a quarter off, and too large for tin(II)."}, "notes": ["The parameters are for atoms at rest. Velocities are for the γ ray of 23.87 keV. The splitting has the sign of eQVzz, for the excited level's tabulated quadrupole moment Q of −132 mb (Stone, IAEA, INDC(NDS)-0833, 2021). A site's number counts its element's sites in the structure's order.", "The isomer shift is against CaSnO₃ or SnO₂, from the density at the nucleus by a straight line that is fitted to the measured shifts of 27 sites. How well it ranks similar crystals hasn't been tested.", "Spin–orbit coupling is left out, which can move the gradients at and beside Ir, Sn and Sb. In our tests it moved some heavy elements' by next to nothing, and Bi's in Bi₂Se₃ by over half."], "values": {"sites": {"Sn1": {"isomer_shift_mm_per_s": 1.76, "quadrupole_splitting_mm_per_s": 0.73, "Vzz_1e21_V_per_m2": -8.79, "asymmetry": 0, "Vzz_axis": "along c"}, "Sn2": {"isomer_shift_mm_per_s": 1.65, "quadrupole_splitting_mm_per_s": 0.67, "Vzz_1e21_V_per_m2": -8.05, "asymmetry": 0.06, "Vzz_axis": "along c (towards a neighbouring Ir)"}}, "mean_isomer_shift_mm_per_s": 1.68}, "structure": {"cell": {"a": 4.644, "c": 10.777}, "sites": [["Ba", "2g", 0, 0.5, 0.2467], ["Ir", "1a", 0, 0, 0], ["Ir", "1b", 0.5, 0.5, 0], ["Ir", "2g", 0, 0.5, 0.6229], ["Sn", "1c", 0.5, 0.5, 0.5], ["Sn", "2g", 0, 0.5, 0.8741], ["Sb", "1d", 0, 0, 0.5]], "relaxed_in": "r²SCAN", "starting_structure": "a calculated one from the Alexandria database"}, "ground_state": {"method": "r²SCAN", "program": "dft", "energy_above_hull_meV_per_atom": 59, "magnetic_order": "none"}, "notes_on_the_results": {"notes": ["By Löwdin's projections, Sn1's valence shell holds 1.38 s and 2.57 p electrons, of which the p orbital along the axis of Vzz holds 0.94 electrons, and the two across it 0.82 each on average; Sn2's valence shell holds 1.35 s and 2.71 p electrons, of which the p orbital along the axis of Vzz holds 0.97 electrons, and the two across it 0.87 each on average. These counts move charge from anions to cations, so they compare only between sites with like neighbours, and to about 0.03 electron. In our tests an imbalance of under 0.2 electron followed the gradient poorly. In a few test crystals an s electron was worth about +3.6 mm/s of shift, and a p electron −0.4."]}, "run_times": {"this_property": ["r²SCAN single point with electric field gradients (10 atoms, 1,690 k-points): 37 s on 16 vCPUs (AMD EPYC).", "r²SCAN single point with electric field gradients (10 atoms, 784 k-points): 59 s on 4 vCPUs (AMD EPYC).", "r²SCAN single point (10 atoms, 384 k-points): 42 s on 4 vCPUs (AMD EPYC).", "Together these used 17 vCPU-minutes."]}}